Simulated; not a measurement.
{"formula": "BaSr2Sc2O6", "space_group": "I4/mmm", "property": "Seebeck coefficient against doping and temperature", "of": {"carriers": "electrons"}, "method": {"name": "Boltzmann equation at a constant relaxation time, on r²SCAN's bands with spin–orbit coupling", "program": "The DFT code and BoltzTraP2 26.3.1", "known_error": "In our only tests with gaps over 1 eV in r²SCAN, on three oxides and TiCoSb, whose gaps reach 2.2 eV, it fell short of all 14 measured coefficients, typically by a third. Our checks add no k-points between the lines that a note describes, so a value can occasionally be off by several times what they show, above all where many bands cross near an edge, as in a supercell."}, "notes": ["Each mass is that of one parabolic band with as many electrons and the same conductivity or Seebeck coefficient.", "While one sign of carrier conducts, the coefficient depends on how the relaxation time changes with energy, and not on its length. The second set of values has scattering in proportion to the density of states, which in doped crystals missed measurements by more, nearly always falling short, and sometimes had the wrong sign.", "The highest power factor is sought among the dopings of 10¹⁷ to 10²¹ per cm³ that give the coefficient the carriers' own sign, and leave the Fermi level within 0.5 eV of the gap.", "Doping only moves the Fermi level in the static crystal's bands, which is crude at 10²¹ per cm³. Phonon drag and polarons are left out, and whether the crystal can be so doped or so heated isn't calculated.", "The remaining notes are on the crystal's structure and ground state.", "The gap in r²SCAN is typically 20 to 30% too narrow, by our tests."], "caution": "Some of these results are doubtful; see the notes after them.", "values": {"net_doping_per_cm3": [1e+18, 1e+19, 1e+20, 1e+21], "seebeck_coefficient_microvolt_per_K": {"300 K": [-544, -345, -149, -21], "600 K": [-603, -405, -207, -42], "900 K": [-638, -440, -241, -61]}, "seebeck_coefficient_with_scattering_by_density_of_states_microvolt_per_K": {"300 K": [-542, -344, -148, -19], "600 K": [-601, -403, -205, -38], "900 K": [-635, -437, -238, -56]}, "seebeck_coefficient_by_axis_microvolt_per_K": {"a": {"300 K": [-544, -345, -149, -21], "600 K": [-603, -405, -207, -42], "900 K": [-638, -440, -241, -61]}, "c": {"300 K": [-564, -367, -182, -3], "600 K": [-632, -434, -234, -66], "900 K": [-754, -556, -369, -509]}}, "conductivity_over_relaxation_time_1e18_per_ohm_m_s": {"300 K": [0.026, 0.26, 2.6, 25], "600 K": [0.026, 0.26, 2.6, 25], "900 K": [0.026, 0.26, 2.6, 24]}, "conductivity_over_relaxation_time_by_axis_1e18_per_ohm_m_s": {"a": {"300 K": [0.039, 0.39, 3.9, 37], "600 K": [0.039, 0.39, 3.9, 37], "900 K": [0.038, 0.38, 3.8, 36]}, "c": {"300 K": [6.5e-07, 6.5e-06, 7e-05, 0.00094], "600 K": [8.1e-07, 8.1e-06, 8.7e-05, 0.00091], "900 K": [1e-06, 1e-05, 0.00011, 0.0027]}}, "fermi_level_above_the_conduction_band_bottom_eV": {"300 K": [-0.11, -0.05, 0.03, 0.34], "600 K": [-0.26, -0.14, 0.0, 0.33], "900 K": [-0.42, -0.24, -0.05, 0.33]}, "conductivity_mass_in_electron_masses": {"300 K": [1.1, 1.1, 1.1, 1.1], "600 K": [1.1, 1.1, 1.1, 1.1], "900 K": [1.1, 1.1, 1.1, 1.2]}, "seebeck_mass_in_electron_masses": {"300 K": [1.5, 1.5, 1.3, 0.69], "600 K": [1.2, 1.2, 1.1, 0.7], "900 K": [1.0, 1.0, 0.98, 0.7]}, "highest_power_factor_over_relaxation_time_1e10_W_per_m_K2_s": {"300 K": 5.8, "600 K": 12, "900 K": 17}, "doping_at_that_power_factor_per_cm3": {"300 K": 8e+19, "600 K": 2e+20, "900 K": 2e+20}, "seebeck_coefficient_at_that_power_factor_microvolt_per_K": {"300 K": -168, "600 K": -168, "900 K": -170}, "gap_of_these_bands_eV": 2.35}, "structure": {"cell": {"a": 4.098, "c": 20.676}, "sites": [["Ba", "2a", 0, 0, 0], ["Sr", "4e", 0, 0, 0.1824], ["Sc", "4e", 0, 0, 0.3924], ["O", "4e", 0, 0, 0.2989], ["O", "8g", 0, 0.5, 0.0895]], "relaxed_in": "r²SCAN", "starting_structure": "a calculated one from the Open Quantum Materials Database"}, "ground_state": {"method": "r²SCAN", "program": "dft", "energy_above_hull_meV_per_atom": 55, "magnetic_order": "none"}, "notes_on_the_results": {"notes": ["The bands have a gap of 2.35 eV, against a gap of 2.35 eV without spin–orbit coupling.", "Within 0.3 eV of their bottom, the conduction bands have minima at the zone-boundary point k = (0.5, 0.5, 0) (one valley). Here k is in the reciprocal axes of the conventional cell. Valleys with a barrier of under 15 meV between them count as one. Where two bands cross, the interpolation can make the crossing look like a valley.", "The sums count the calculated bands' states within 1.2 eV of the band edges, with BoltzTraP2's limit on the Fermi function's argument (fd._FD_XMAX) set to 60. For the second set, our script finds the mean squared velocity at each energy in bins of 0.005 meV, on up to eight randomly shifted k-meshes.", "BoltzTraP2 interpolated the bands from 212 k-points that symmetry leaves distinct, and misses further points near the edges by about 1 meV. The crystal's lattice planes lie up to 10.3 Å apart, so each k-point near a band edge was put on a line of 12 across the zone, at right angles to those planes. As a check, the sums were repeated with lines of half as many, and with a Fourier series that is smoother from one line to the next, each time with other random shifts. That changes the given tables of Seebeck coefficients and conductivities by 3% or less, with a coefficient's size taken as at least 86 μV/K and at most 500.", "The values without an axis are for grains of all orientations side by side. It can conduct under 5% as well along c as it does at best, so the coefficient there is of little use."]}, "run_times": {"this_property": ["r²SCAN+SOC single point with band energies, 2 runs (11 atoms, 64 k-points): 18 s (bands at 30 k-points) and 25 s (bands at 70 k-points) on 16 vCPUs.", "r²SCAN+SOC single point with band energies (11 atoms, 64 k-points, bands at 9 k-points): 22 s on 4 vCPUs (Intel Xeon).", "r²SCAN+SOC single point with band energies (11 atoms, 64 k-points, bands at 129 k-points): 93 s on 4 vCPUs (Intel Xeon).", "BoltzTraP2, band interpolation and Boltzmann transport, 3 runs (11 atoms, 6 bands): from 11 s (212 irreducible k-points) to 13 s (117 irreducible k-points) on 4 vCPUs (AMD EPYC), summing to 35 s.", "BoltzTraP2, band interpolation and search for valleys (11 atoms, 6 bands, 89 irreducible k-points): 3 s on 4 vCPUs (AMD EPYC).", "Together these used 22 vCPU-minutes."]}}